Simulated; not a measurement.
{"formula": "C2H7IN6", "space_group": "Pna2_1", "property": "relaxed structure and formation energy", "method": {"name": "r²SCAN+rVV10", "program": "dft", "known_error": "On molecular and organic crystals with hydrogen in our tests, none with a Hubbard U, it put 14 formation energies 0.1 eV per atom below their measured enthalpies, and made volumes 5% too small, on average. Its competing phases and elements may have used any of our builds. Put on one zero, their energies agreed within 0.13 meV per atom in nine of ten, but about one magnetic run in fifty ended in another state."}, "notes": ["The values with spin–orbit coupling rest on a further run, with no atom moved. All the others leave it out.", "The hull is built from a list of measured and predicted phases of these elements, in the same method. Most of those were relaxed by a learned potential and then loosely by DFT, which in a few left the potential's cell as it was.", "The formation energy leaves out zero-point energy, which matters with so much hydrogen, and in our tests those of compounds rich in N–H bonds lay 0.06 to 0.19 eV per atom below their measured enthalpies.", "The cohesive energy is relative to free atoms, and not to free molecules.", "An organic compound can lie far above the hull and still keep, since its bonds change only over high barriers.", "The groups are judged by their atoms' distances, and leave out bonds to metals.", "A label such as C1 counts that element's sites, in the structure's order.", "The formation energy is relative to graphite, H₂ molecules, N₂ molecules and solid I₂.", "Our list of phases has no other structure of this formula, so none was compared.", "In a crystal of molecules, the gap in r²SCAN+rVV10 was typically 35 to 45% narrower than by G₀W₀ in our tests.", "With spin–orbit coupling a gap in r²SCAN+rVV10 is usually too narrow, so it needn't be nearer the real one than the gap without."], "values": {"formation_energy_eV_per_atom": -0.02, "energy_above_hull_meV_per_atom": 281, "cohesive_energy_eV_per_atom": 3.89, "band_gap_eV": 3.23, "gap_is_direct": true, "least_direct_gap_eV": 3.23, "density_g_per_cm3": 2.12, "volume_Å3_per_atom": 11.85, "magnetic_order": "none", "formation_energy_with_spin_orbit_eV_per_atom": -0.018, "band_gap_with_spin_orbit_eV": 3.05, "least_direct_gap_with_spin_orbit_eV": 3.05, "covalent_groups_of_non_metals_per_formula_unit": {"C2H7N6": 1}, "dimensions_of_bonding": 0, "is_polar": true, "nearest_neighbours_Å": {"H–N": 1.02, "C–H": 1.09, "N–N": 1.27, "C–N": 1.31, "H–I": 2.51}, "neighbours": {"C1": "3 H at 1.09 Å and 1 N at 1.45 Å", "C2": "3 N (1 at 1.31, 1 at 1.34 and 1 at 1.35 Å)", "H1, H3, H4 and H7": "1 N at 1.02 Å, facing 1 I at 2.51 to 2.66 Å (N–H···I 156 to 169°)", "H2, H5 and H6": "1 C at 1.09 Å", "N1 and N3": "2 N at 1.27 to 1.36 Å (108 to 109° apart)", "N2": "2 C at 1.34 and 1.45 Å and 1 N at 1.36 Å", "N4": "2 H at 1.02 Å (111° apart) and 1 N at 1.37 Å", "N5": "2 H at 1.02 Å (118° apart) and 1 C at 1.31 Å", "N6": "1 C at 1.35 Å and 2 N at 1.36 and 1.37 Å", "I": "4 H at 2.51 to 2.66 Å"}, "lowest_mixture_of_other_formulas": [{"formula": "C3H6N6", "space_group": "P2_1/c", "share_of_atoms": 0.469, "formation_energy_eV_per_atom": -0.23}, {"formula": "NH4I", "space_group": "P4/nmm", "share_of_atoms": 0.375, "formation_energy_eV_per_atom": -0.499, "structure_is_from": "the Materials Project"}, {"formula": "N2", "space_group": "P4_2/mnm", "share_of_atoms": 0.125, "formation_energy_eV_per_atom": -0.047, "structure_is_from": "the Materials Project"}, {"formula": "C", "share_of_atoms": 0.031}], "energy_above_that_mixture_meV_per_atom": 281}, "measured": ["The calculation began from the structure of COD 4331494 (Inorganic Chemistry, 2005, doi:10.1021/ic050104g).", "Measured: volume 12.54 Å³/atom (200 K, diffraction)."], "structure": {"cell": {"a": 9.173, "b": 16.96, "c": 4.876}, "sites": [["C", "4a", 0.0886, 0.1559, 0], ["C", "4a", 0.1702, 0.8899, 0.4897], ["H", "4a", 0.0498, 0.4427, 0.2175], ["H", "4a", 0.0677, 0.2185, 1.0342], ["H", "4a", 0.1147, 0.5302, 0.1033], ["H", "4a", 0.1662, 0.8001, 0.2123], ["H", "4a", 0.1833, 0.1375, 0.1177], ["H", "4a", 0.1063, 0.1439, 0.7828], ["H", "4a", 0.1689, 0.3513, 0.7388], ["N", "4a", 0.026, 0.944, 0.7992], ["N", "4a", 0.0353, 0.8894, 0.5956], ["N", "4a", 0.1493, 0.9773, 0.8254], ["N", "4a", 0.1192, 0.4701, 0.0834], ["N", "4a", 0.2232, 0.847, 0.2894], ["N", "4a", 0.2407, 0.9456, 0.6349], ["I", "4a", 0.0688, 0.6793, 0.9764]], "relaxed_in": "r²SCAN+rVV10", "before_relaxation": {"source": "a measured one from the Crystallography Open Database", "space_group": "Pna2_1", "cell": {"a": 8.91, "b": 16.506, "c": 5.455}, "sites": [["C", "4a", 0.1197, 0.1624, 0], ["C", "4a", 0.1425, 0.8874, 0.463], ["H", "4a", 0.075, 0.4193, 0.0515], ["H", "4a", 0.0861, 0.2122, 0.9199], ["H", "4a", 0.1211, 0.5318, 0.0123], ["H", "4a", 0.138, 0.803, 0.186], ["H", "4a", 0.1779, 0.1761, 0.147], ["H", "4a", 0.1827, 0.1312, 0.8872], ["H", "4a", 0.2, 0.344, 0.714], ["N", "4a", 0.0058, 0.9393, 0.7614], ["N", "4a", 0.007, 0.8846, 0.5686], ["N", "4a", 0.1294, 0.9727, 0.7769], ["N", "4a", 0.1342, 0.4677, 0.0453], ["N", "4a", 0.1934, 0.8459, 0.2741], ["N", "4a", 0.2217, 0.9422, 0.595], ["I", "4a", 0.0384, 0.679, 0.9579]]}}, "notes_on_the_results": {"notes": ["DFT reaches this structure both by itself and after a learned potential has taken the relaxation's first steps. No distortion of lower symmetry was looked for, except any that an order of spins or orbitals brings, so the crystal may be unstable against one.", "Its volume ends 5% smaller and its cell's c ends 11% shorter than in the measured structure from which it began. The calculation leaves out thermal and zero-point expansion.", "The strongest bonds, judged by their lengths, form separate C₂H₇N₆ groups and single I atoms, and the shortest contact between those is H–H at 2.46 Å. That joins two of one kind of part, and not parts of different kinds. Between atoms other than H it is N–N at 3.12 Å.", "No moments survive from a start with parallel spins.", "The band gap is direct, at a point near k = (0.22, 0, 0). The valence bands are as high at Γ, to within 0.01 eV. The conduction bands are as low at the zone-boundary point k = (0.5, 0, 0), to within 0.01 eV. Here k is in the reciprocal axes of the conventional cell."]}, "run_times": {"relaxation_and_ground_state": ["The learned potential PET-MAD, first guess at the structure, which DFT may not use (64 atoms): 26 s on 4 vCPUs (Intel Xeon).", "r²SCAN+rVV10 single point, 2 runs (64 atoms, 12 k-points, spin-polarised): 27 to 31 s each on 16 vCPUs (Intel Xeon).", "r²SCAN+rVV10 single point (64 atoms, 8 k-points): 31 s on 4 vCPUs (Intel Xeon).", "r²SCAN+rVV10 relaxation, 5 runs (64 atoms): from 16 s (12 k-points, 2 steps) to 68 s (12 k-points, 15 steps) on 16 vCPUs (Intel Xeon), summing to 3.5 min.", "r²SCAN+rVV10 single point with band energies, 2 runs (64 atoms, 12 k-points): 54 s (bands at 37 k-points) and 64 s (bands at 17 k-points) on 16 vCPUs (Intel Xeon).", "r²SCAN+rVV10+SOC single point with band energies, 3 runs (64 atoms, 8 k-points): from 48 s (bands at 12 k-points) to 76 s (with a search for the band edges over many further k-points) on 16 vCPUs, summing to 3.2 min.", "Together these used 2.6 vCPU-hours."]}}